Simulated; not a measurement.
{"series": "A molecule breaks one of a surface atom's bonds (the etchant: HCOOH; the proton's relay: none; the atom's end groups: F; the atom's bonds to the solid: 3; the kind of bond: one to the solid)", "what_changes": "the surface and its site", "about": "These values are gathered from the members' own records, and the series may have further members that aren't given here. A pair of members is compared in the methods that have both. The methods disagree on it if two put it in opposite orders, each by more than any stated margin, and it's otherwise too close to tell if one is within that margin. Signs are counted likewise. A percentage is null where the mean size is within the margin. Agreement between methods doesn't show that they're right.", "quantities": [{"quantity": "the barrier from the lowest earlier minimum on the surface to the saddle, in eV", "methods_and_checks": ["Plane-wave PAW DFT on slabs in VASP 6.6.1, with no zero-point terms. A learned potential proposed the structures, r²SCAN+rVV10 converged them, and any other method is a single point on those. Where 17 saddles from the same search were set against experiments, mostly for small molecules on silicon and metals, r²SCAN+rVV10's energy from the gas was off by 0.38 eV on average (70% of their mean size), and too low in 16. Against seven measured activation energies of eliminations from silanes, halodisilanes and germanes in the gas, r²SCAN+rVV10 with zero-point terms was off by 0.18 eV on average (8%), and missed our mark on the changes between like reactions (0.28 eV off, or about 100% of their mean size). On those molecules ωB97M-V (7%) and CCSD(T) (5%) met our marks. The highest step of one atom's removal didn't predict the measured activation energies of eight whole etches of Si and SiO₂, and missed our mark. Three of those, all by halogens or their atoms, had a stage for which no path to a stable product was found, and the other five were off by 0.8 eV on average (about 80%). These checks, and any counts of repeated searches, are from calculations in our DFT code, another code. The quickest 26 of 28 steps that were searched afresh in both codes had the same sort of outcome, though in one a search found only a part of the path. Their r²SCAN+rVV10 barriers and other energies differed by a mean 0.018 eV (under 2%), and by at most 0.05 eV but for two reaction energies (0.13 and 0.28 eV), whose searches probably found different products. The other 2 weren't compared. RPBE has no dispersion term, so can put a state that dispersion binds, as it does a large adsorbed molecule, far too high. The methods' agreement is therefore also counted without it. A value “on a cluster” is a hybrid's on the slab, corrected to the named method on a cluster that is cut from it, and so isn't independent of that hybrid's."], "members": [{"member": "amorphous SiO₂ with 4.1 OH per nm²; site 1; (*O)₃SiF; bond to *O (a back bond)", "note": "Its own record lists a doubt. It counts from a form of the surface 0.14 eV below the prepared one.", "r²SCAN+rVV10": 1.15, "CCSD(T) on a cluster": 1.36, "HSE06-D3(BJ)": 1.28, "rev-vdW-DF2": 1.12, "RPBE": 1.24, "ωB97M-V on a cluster": 1.27}, {"member": "α-cristobalite SiO₂(101) with 4.9 single silanols per nm²; site 1; (*O)₃SiF; bond to *O (a back bond)", "r²SCAN+rVV10": 1.38, "CCSD(T) on a cluster": 1.48, "HSE06-D3(BJ)": 1.48, "rev-vdW-DF2": 1.44, "RPBE": 1.7, "ωB97M-V on a cluster": 1.4}], "agreement": {"margin": 0.03, "all methods but CCSD(T) on a cluster and RPBE and ωB97M-V on a cluster": {"on_each_member's_sign": {"agree": 2, "disagree": 0}, "on_each_pair's_order": {"agree": 1, "disagree": 0}}, "all methods": {"on_each_member's_sign": {"agree": 2, "disagree": 0}, "on_each_pair's_order": {"agree": 1, "disagree": 0}}, "HSE06-D3(BJ) against r²SCAN+rVV10": {"on_each_member's_sign": {"agree": 2, "disagree": 0}, "on_each_pair's_order": {"agree": 1, "disagree": 0}, "mean_difference": 0.115, "mean_absolute_difference_as_percent_of_the_mean_size": 9.1, "mean_absolute_difference_in_changes_between_members_as_percent_of_their_mean_size": 13.0}, "rev-vdW-DF2 against r²SCAN+rVV10": {"on_each_member's_sign": {"agree": 2, "disagree": 0}, "on_each_pair's_order": {"agree": 1, "disagree": 0}, "mean_difference": 0.015, "mean_absolute_difference_as_percent_of_the_mean_size": 3.6, "mean_absolute_difference_in_changes_between_members_as_percent_of_their_mean_size": 39.1}, "CCSD(T) on a cluster against r²SCAN+rVV10": {"on_each_member's_sign": {"agree": 2, "disagree": 0}, "on_each_pair's_order": {"agree": 1, "disagree": 0}, "mean_difference": 0.155, "mean_absolute_difference_as_percent_of_the_mean_size": 12.3, "mean_absolute_difference_in_changes_between_members_as_percent_of_their_mean_size": 47.8}, "RPBE against r²SCAN+rVV10": {"on_each_member's_sign": {"agree": 2, "disagree": 0}, "on_each_pair's_order": {"agree": 1, "disagree": 0}, "mean_difference": 0.205, "mean_absolute_difference_as_percent_of_the_mean_size": 16.2, "mean_absolute_difference_in_changes_between_members_as_percent_of_their_mean_size": 100.0}, "ωB97M-V on a cluster against r²SCAN+rVV10": {"on_each_member's_sign": {"agree": 2, "disagree": 0}, "on_each_pair's_order": {"agree": 1, "disagree": 0}, "mean_difference": 0.07, "mean_absolute_difference_as_percent_of_the_mean_size": 5.5, "mean_absolute_difference_in_changes_between_members_as_percent_of_their_mean_size": 43.5}}}, {"quantity": "the largest rise on the whole way from the reactants to the products, any desorption included, in eV", "methods_and_checks": ["Plane-wave PAW DFT on slabs in VASP 6.6.1, with no zero-point terms. A learned potential proposed the structures, r²SCAN+rVV10 converged them, and any other method is a single point on those. Where 17 saddles from the same search were set against experiments, mostly for small molecules on silicon and metals, r²SCAN+rVV10's energy from the gas was off by 0.38 eV on average (70% of their mean size), and too low in 16. Against seven measured activation energies of eliminations from silanes, halodisilanes and germanes in the gas, r²SCAN+rVV10 with zero-point terms was off by 0.18 eV on average (8%), and missed our mark on the changes between like reactions (0.28 eV off, or about 100% of their mean size). On those molecules ωB97M-V (7%) and CCSD(T) (5%) met our marks. The highest step of one atom's removal didn't predict the measured activation energies of eight whole etches of Si and SiO₂, and missed our mark. Three of those, all by halogens or their atoms, had a stage for which no path to a stable product was found, and the other five were off by 0.8 eV on average (about 80%). These checks, and any counts of repeated searches, are from calculations in our DFT code, another code. The quickest 26 of 28 steps that were searched afresh in both codes had the same sort of outcome, though in one a search found only a part of the path. Their r²SCAN+rVV10 barriers and other energies differed by a mean 0.018 eV (under 2%), and by at most 0.05 eV but for two reaction energies (0.13 and 0.28 eV), whose searches probably found different products. The other 2 weren't compared. RPBE has no dispersion term, so can put a state that dispersion binds, as it does a large adsorbed molecule, far too high. The methods' agreement is therefore also counted without it. A value “on a cluster” is a hybrid's on the slab, corrected to the named method on a cluster that is cut from it, and so isn't independent of that hybrid's."], "members": [{"member": "amorphous SiO₂ with 4.1 OH per nm²; site 1; (*O)₃SiF; bond to *O (a back bond)", "note": "Its own record lists a doubt. It counts from a form of the surface 0.14 eV below the prepared one.", "r²SCAN+rVV10": 1.15, "CCSD(T) on a cluster": 1.36, "HSE06-D3(BJ)": 1.28, "rev-vdW-DF2": 1.12, "RPBE": 1.24, "ωB97M-V on a cluster": 1.27}, {"member": "α-cristobalite SiO₂(101) with 4.9 single silanols per nm²; site 1; (*O)₃SiF; bond to *O (a back bond)", "r²SCAN+rVV10": 1.38, "CCSD(T) on a cluster": 1.48, "HSE06-D3(BJ)": 1.48, "rev-vdW-DF2": 1.44, "RPBE": 1.7, "ωB97M-V on a cluster": 1.4}], "agreement": {"margin": 0.03, "all methods but CCSD(T) on a cluster and RPBE and ωB97M-V on a cluster": {"on_each_member's_sign": {"agree": 2, "disagree": 0}, "on_each_pair's_order": {"agree": 1, "disagree": 0}}, "all methods": {"on_each_member's_sign": {"agree": 2, "disagree": 0}, "on_each_pair's_order": {"agree": 1, "disagree": 0}}, "HSE06-D3(BJ) against r²SCAN+rVV10": {"on_each_member's_sign": {"agree": 2, "disagree": 0}, "on_each_pair's_order": {"agree": 1, "disagree": 0}, "mean_difference": 0.115, "mean_absolute_difference_as_percent_of_the_mean_size": 9.1, "mean_absolute_difference_in_changes_between_members_as_percent_of_their_mean_size": 13.0}, "rev-vdW-DF2 against r²SCAN+rVV10": {"on_each_member's_sign": {"agree": 2, "disagree": 0}, "on_each_pair's_order": {"agree": 1, "disagree": 0}, "mean_difference": 0.015, "mean_absolute_difference_as_percent_of_the_mean_size": 3.6, "mean_absolute_difference_in_changes_between_members_as_percent_of_their_mean_size": 39.1}, "CCSD(T) on a cluster against r²SCAN+rVV10": {"on_each_member's_sign": {"agree": 2, "disagree": 0}, "on_each_pair's_order": {"agree": 1, "disagree": 0}, "mean_difference": 0.155, "mean_absolute_difference_as_percent_of_the_mean_size": 12.3, "mean_absolute_difference_in_changes_between_members_as_percent_of_their_mean_size": 47.8}, "RPBE against r²SCAN+rVV10": {"on_each_member's_sign": {"agree": 2, "disagree": 0}, "on_each_pair's_order": {"agree": 1, "disagree": 0}, "mean_difference": 0.205, "mean_absolute_difference_as_percent_of_the_mean_size": 16.2, "mean_absolute_difference_in_changes_between_members_as_percent_of_their_mean_size": 100.0}, "ωB97M-V on a cluster against r²SCAN+rVV10": {"on_each_member's_sign": {"agree": 2, "disagree": 0}, "on_each_pair's_order": {"agree": 1, "disagree": 0}, "mean_difference": 0.07, "mean_absolute_difference_as_percent_of_the_mean_size": 5.5, "mean_absolute_difference_in_changes_between_members_as_percent_of_their_mean_size": 43.5}}}, {"quantity": "the saddle's energy from the gas, in eV", "methods_and_checks": ["Plane-wave PAW DFT on slabs in VASP 6.6.1, with no zero-point terms. A learned potential proposed the structures, r²SCAN+rVV10 converged them, and any other method is a single point on those. Where 17 saddles from the same search were set against experiments, mostly for small molecules on silicon and metals, r²SCAN+rVV10's energy from the gas was off by 0.38 eV on average (70% of their mean size), and too low in 16. Against seven measured activation energies of eliminations from silanes, halodisilanes and germanes in the gas, r²SCAN+rVV10 with zero-point terms was off by 0.18 eV on average (8%), and missed our mark on the changes between like reactions (0.28 eV off, or about 100% of their mean size). On those molecules ωB97M-V (7%) and CCSD(T) (5%) met our marks. The highest step of one atom's removal didn't predict the measured activation energies of eight whole etches of Si and SiO₂, and missed our mark. Three of those, all by halogens or their atoms, had a stage for which no path to a stable product was found, and the other five were off by 0.8 eV on average (about 80%). These checks, and any counts of repeated searches, are from calculations in our DFT code, another code. The quickest 26 of 28 steps that were searched afresh in both codes had the same sort of outcome, though in one a search found only a part of the path. Their r²SCAN+rVV10 barriers and other energies differed by a mean 0.018 eV (under 2%), and by at most 0.05 eV but for two reaction energies (0.13 and 0.28 eV), whose searches probably found different products. The other 2 weren't compared. RPBE has no dispersion term, so can put a state that dispersion binds, as it does a large adsorbed molecule, far too high. The methods' agreement is therefore also counted without it. A value “on a cluster” is a hybrid's on the slab, corrected to the named method on a cluster that is cut from it, and so isn't independent of that hybrid's."]}, {"quantity": "the adsorption energy, in eV", "methods_and_checks": ["Plane-wave PAW DFT on slabs in VASP 6.6.1, with no zero-point terms. A learned potential proposed the structures, r²SCAN+rVV10 converged them, and any other method is a single point on those. Where 17 saddles from the same search were set against experiments, mostly for small molecules on silicon and metals, r²SCAN+rVV10's energy from the gas was off by 0.38 eV on average (70% of their mean size), and too low in 16. Against seven measured activation energies of eliminations from silanes, halodisilanes and germanes in the gas, r²SCAN+rVV10 with zero-point terms was off by 0.18 eV on average (8%), and missed our mark on the changes between like reactions (0.28 eV off, or about 100% of their mean size). On those molecules ωB97M-V (7%) and CCSD(T) (5%) met our marks. The highest step of one atom's removal didn't predict the measured activation energies of eight whole etches of Si and SiO₂, and missed our mark. Three of those, all by halogens or their atoms, had a stage for which no path to a stable product was found, and the other five were off by 0.8 eV on average (about 80%). These checks, and any counts of repeated searches, are from calculations in our DFT code, another code. The quickest 26 of 28 steps that were searched afresh in both codes had the same sort of outcome, though in one a search found only a part of the path. Their r²SCAN+rVV10 barriers and other energies differed by a mean 0.018 eV (under 2%), and by at most 0.05 eV but for two reaction energies (0.13 and 0.28 eV), whose searches probably found different products. The other 2 weren't compared. RPBE has no dispersion term, so can put a state that dispersion binds, as it does a large adsorbed molecule, far too high. The methods' agreement is therefore also counted without it. A value “on a cluster” is a hybrid's on the slab, corrected to the named method on a cluster that is cut from it, and so isn't independent of that hybrid's."]}, {"quantity": "the reaction energy, in eV", "methods_and_checks": ["Plane-wave PAW DFT on slabs in VASP 6.6.1, with no zero-point terms. A learned potential proposed the structures, r²SCAN+rVV10 converged them, and any other method is a single point on those. Where 17 saddles from the same search were set against experiments, mostly for small molecules on silicon and metals, r²SCAN+rVV10's energy from the gas was off by 0.38 eV on average (70% of their mean size), and too low in 16. Against seven measured activation energies of eliminations from silanes, halodisilanes and germanes in the gas, r²SCAN+rVV10 with zero-point terms was off by 0.18 eV on average (8%), and missed our mark on the changes between like reactions (0.28 eV off, or about 100% of their mean size). On those molecules ωB97M-V (7%) and CCSD(T) (5%) met our marks. The highest step of one atom's removal didn't predict the measured activation energies of eight whole etches of Si and SiO₂, and missed our mark. Three of those, all by halogens or their atoms, had a stage for which no path to a stable product was found, and the other five were off by 0.8 eV on average (about 80%). These checks, and any counts of repeated searches, are from calculations in our DFT code, another code. The quickest 26 of 28 steps that were searched afresh in both codes had the same sort of outcome, though in one a search found only a part of the path. Their r²SCAN+rVV10 barriers and other energies differed by a mean 0.018 eV (under 2%), and by at most 0.05 eV but for two reaction energies (0.13 and 0.28 eV), whose searches probably found different products. The other 2 weren't compared. RPBE has no dispersion term, so can put a state that dispersion binds, as it does a large adsorbed molecule, far too high. The methods' agreement is therefore also counted without it. A value “on a cluster” is a hybrid's on the slab, corrected to the named method on a cluster that is cut from it, and so isn't independent of that hybrid's."], "members": [{"member": "amorphous SiO₂ with 4.1 OH per nm²; site 1; (*O)₃SiF; bond to *O (a back bond)", "note": "Its own record lists a doubt. It's to the lowest product found, which is at another bond or site than the path. The path's own is -0.90 eV in r²SCAN+rVV10, from a higher form of the surface. This value counts from a form of the surface 0.25 eV below the prepared one in r²SCAN+rVV10. ", "r²SCAN+rVV10": -1.03, "HSE06-D3(BJ)": -1.02, "rev-vdW-DF2": -0.96, "RPBE": -0.59}, {"member": "α-cristobalite SiO₂(101) with 4.9 single silanols per nm²; site 1; (*O)₃SiF; bond to *O (a back bond)", "note": "It's to the lowest product found, which is at another bond or site than the path. The path's own is +0.54 eV in r²SCAN+rVV10.", "r²SCAN+rVV10": -0.15, "HSE06-D3(BJ)": -0.02, "rev-vdW-DF2": -0.03, "RPBE": 0.73}], "agreement": {"margin": 0.03, "all methods but RPBE": {"on_each_member's_sign": {"agree": 1, "disagree": 0, "too_close_to_tell": 1}, "on_each_pair's_order": {"agree": 1, "disagree": 0}}, "all methods": {"on_each_member's_sign": {"agree": 1, "disagree": 1}, "on_each_pair's_order": {"agree": 1, "disagree": 0}}, "HSE06-D3(BJ) against r²SCAN+rVV10": {"on_each_member's_sign": {"agree": 1, "disagree": 0, "too_close_to_tell": 1}, "on_each_pair's_order": {"agree": 1, "disagree": 0}, "mean_difference": 0.07, "mean_absolute_difference_as_percent_of_the_mean_size": 11.9, "mean_absolute_difference_in_changes_between_members_as_percent_of_their_mean_size": 13.6}, "rev-vdW-DF2 against r²SCAN+rVV10": {"on_each_member's_sign": {"agree": 1, "disagree": 0, "too_close_to_tell": 1}, "on_each_pair's_order": {"agree": 1, "disagree": 0}, "mean_difference": 0.095, "mean_absolute_difference_as_percent_of_the_mean_size": 16.1, "mean_absolute_difference_in_changes_between_members_as_percent_of_their_mean_size": 5.7}, "RPBE against r²SCAN+rVV10": {"on_each_member's_sign": {"agree": 1, "disagree": 1}, "on_each_pair's_order": {"agree": 1, "disagree": 0}, "mean_difference": 0.66, "mean_absolute_difference_as_percent_of_the_mean_size": 111.9, "mean_absolute_difference_in_changes_between_members_as_percent_of_their_mean_size": 50.0}}}]}